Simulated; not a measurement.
{"property": "segregation of a dopant, solute or vacancy to a planar fault", "host": "Pt", "host_structure": "fcc", "fault": "coherent twin boundary on (1 1 1)", "guest": "Cd on a site of Pt", "series": ["Guests on sites of Pt at the coherent twin boundary on (1 1 1) in fcc Pt"], "definition": "A segregation energy is that of the cell with the guest at a site, less that with it at the reference, 9.1 Å from the fault's middle. A negative one means that the fault binds the guest.", "method": "r²SCAN, with plane waves and PAW, in a fixed periodic cell of 192 sites, in which the faults lie 18 Å apart and the guest 9.7 Å from its images. The learned potential PET-MAD, which knows no charge, relaxed 15 starts, with the guest or its neighbours pushed off each site. r²SCAN relaxed every atom, from each ideal site, keeping each start's symmetry. The plane waves faded out smoothly about a cutoff of 570 eV, with Gaussian smearing of 0.2 eV, and energies are taken to zero width. It was relaxed on 4×4×1 k-points, and its energy is on 7×7×2. The DFT code's search for lower electronic states ran on each final structure, on the coarser mesh, and included magnetic ones. PBEsol and RPBE repeated the main sites as single points on r²SCAN's structures, at 330 and 330 eV. The structures were scaled by 0.994 for PBEsol and 1.013 for RPBE, which brings the pure host to that functional's own volume. There is no spin–orbit coupling, and no vibration or temperature. Neighbours are listed out to 3.40 Å, or to 1.22 times the nearest one's distance if that is more.", "known_errors": "No segregation energy has been checked directly. The changes that they imply in an intrinsic fault's energy missed their check against four measured alloys of Cu and Ag, with 5 to 10% of solute: all fell, as measured, but the median error was 75% (8 mJ/m²), and the three of Cu fell too far. Wider or longer cells, or denser k-meshes, moved the energies of ten substitutional solutes in nonmagnetic elemental metals by 0.005 eV (5%) on average, and at most by 0.02. Larger cells weren't tried in compounds. A search with three times the starts and no symmetry changed one of 13 cases drawn at random, none of them an interstitial, by over 0.01 eV. That was Ni in TiN, by 0.06, which can leave its site in several directions. A metal's expansion is an estimate, corrected by the finer mesh's stress and a guessed stiffness, and can differ by 0.05 Å from its relaxed structure's.", "segregation_energy_on_the_site_nearest_the_fault's_middle_eV": {"r2SCAN": -0.03, "PBEsol": -0.037, "RPBE": -0.039}, "agreement": "The methods agree on the sign. They span 0.009, or 25% of their mean size.", "lowest_site_near_the_fault": {"height_ang": -2.3, "segregation_energy_eV": {"r2SCAN": -0.069, "PBEsol": -0.063, "RPBE": -0.064}}, "sites": [{"height_ang": 0.0, "segregation_energy_eV": {"r2SCAN": -0.03, "PBEsol": -0.037, "RPBE": -0.039}, "r2SCAN": {"without_the_guest": {"stacking": "hexagonal", "neighbours_ang": "6 Pt at 2.787, 6 Pt at 2.808", "bader_charge_e": -0.01}, "neighbours_ang": "6 Pt at 2.806, 6 Pt at 2.818", "move_off_the_site_ang": 0.0, "bader_charge_e": 0.75, "segregation_on_the_coarser_mesh_eV": -0.028}}, {"height_ang": -2.3, "segregation_energy_eV": {"r2SCAN": -0.069, "PBEsol": -0.063, "RPBE": -0.064}, "r2SCAN": {"without_the_guest": {"stacking": "cubic", "neighbours_ang": "9 Pt at 2.786, 3 Pt at 2.808", "bader_charge_e": 0.0}, "neighbours_ang": "6 Pt at 2.798, 3 Pt at 2.813, 3 Pt at 2.822", "move_off_the_site_ang": 0.04, "bader_charge_e": 0.76, "segregation_on_the_coarser_mesh_eV": -0.066}}, {"height_ang": -4.57, "segregation_energy_eV": {"r2SCAN": -0.006}, "r2SCAN": {"without_the_guest": {"stacking": "cubic", "neighbours_ang": "12 Pt at 2.786", "bader_charge_e": 0.0}, "neighbours_ang": "9 Pt at 2.798, 3 Pt at 2.802", "move_off_the_site_ang": 0.0, "bader_charge_e": 0.76, "segregation_on_the_coarser_mesh_eV": -0.013}}, {"height_ang": -6.85, "segregation_energy_eV": {"r2SCAN": 0.003}, "r2SCAN": {"without_the_guest": {"stacking": "cubic", "neighbours_ang": "12 Pt at 2.787", "bader_charge_e": 0.0}, "neighbours_ang": "6 Pt at 2.797, 6 Pt at 2.803", "move_off_the_site_ang": 0.0, "bader_charge_e": 0.76, "segregation_on_the_coarser_mesh_eV": 0.002}}, {"height_ang": -9.12, "role": "the reference", "stands_at_eV": 0.0, "r2SCAN": {"without_the_guest": {"stacking": "cubic", "neighbours_ang": "12 Pt at 2.787", "bader_charge_e": 0.0}, "neighbours_ang": "6 Pt at 2.797, 6 Pt at 2.803", "move_off_the_site_ang": 0.0, "bader_charge_e": 0.76}}], "change_in_the_fault's_energy_for_each_percent_of_those_sites_mJ_per_m2": {"about": "It's an estimate for dilute guests spread at random, with no segregation. One part sums the energies on the 5 atomic planes of Pt nearest the fault, and is uncertain by about 0.6, from the reference alone. The other is from the fault's own stress, as each per cent changes the lattice by +0.059%, taken as alike along all axes.", "r2SCAN": -3.1, "its_parts": {"from_the_sites": -4.3, "from_the_lattice": 1.2}}, "relaxation_volume_at_the_reference_from_the_cell's_pressure_r2SCAN_ang3": 2.7, "clean_fault_r2SCAN": {"energy_mJ_per_m2": 163, "expansion_along_the_normal_ang": 0.04, "volume_for_each_site_ang3": 15.34}, "perfect_crystal_r2SCAN": {"space_group": "Fm-3m (225)", "unstrained_cell_to_which_the_indices_refer": {"a_ang": 3.942, "b_ang": 3.942, "c_ang": 3.942, "alpha": 90.0, "beta": 90.0, "gamma": 90.0}, "bulk_modulus_at_fixed_shape_and_sites_GPa": 271}, "structures_r2SCAN": {"about": "The atoms are those nearest the guest, in Å from it, with z along the fault's normal.", "cell_ang": [[8.361, -4.827, 0.0], [0.0, 9.655, 0.0], [0.0, 0.0, 36.49]], "at_a_height_of_0.0_ang": ["Cd 0.000 0.000 0.000", "Pt 1.404 2.429 0.000", "Pt 2.806 0.001 0.000", "Pt -1.402 -2.431 0.000", "Pt 1.402 -2.431 0.000", "Pt -2.806 0.001 0.000", "Pt -1.404 2.429 0.000", "Pt -1.400 0.808 -2.309", "Pt -1.400 0.808 2.309", "Pt 0.000 -1.616 -2.309", "Pt 0.000 -1.616 2.309", "Pt 1.400 0.808 -2.309", "Pt 1.400 0.808 2.309", "Pt -2.786 -1.608 -2.301", "Pt -2.786 -1.608 2.301", "Pt 2.786 -1.608 -2.301", "Pt 2.786 -1.608 2.301", "Pt 0.000 3.217 -2.301", "Pt 0.000 3.217 2.301", "Pt -4.180 -2.413 0.000", "Pt 0.000 4.827 0.000", "Pt 4.180 -2.413 0.000", "Pt 4.178 0.804 -2.307", "Pt 4.178 0.804 2.307", "Pt -2.785 3.217 -2.307", "Pt -2.785 3.217 2.307", "Pt -1.393 -4.020 -2.307", "Pt -1.393 -4.020 2.307", "Pt 1.393 -4.020 -2.307", "Pt 1.393 -4.020 2.307"], "at_the_reference": ["Cd 0.000 0.000 0.000", "Pt 1.399 2.423 0.000", "Pt 2.797 0.000 0.000", "Pt -1.399 -2.423 0.000", "Pt 1.399 -2.423 0.000", "Pt -2.797 0.000 0.000", "Pt -1.399 2.423 0.000", "Pt 1.400 0.809 -2.290", "Pt -1.400 -0.809 2.290", "Pt 1.400 -0.809 2.290", "Pt 0.000 -1.617 -2.290", "Pt 0.000 1.617 2.290", "Pt -1.400 0.809 -2.290", "Pt 2.788 1.610 2.275", "Pt -2.788 -1.610 -2.275", "Pt 0.000 -3.219 2.275", "Pt 2.788 -1.610 -2.275", "Pt -2.788 1.610 2.275", "Pt 0.000 3.219 -2.275", "Pt -4.178 -0.802 2.279", "Pt 2.783 3.217 -2.279", "Pt -2.783 -3.217 2.279", "Pt 4.178 0.802 -2.279", "Pt -1.394 -4.019 -2.279", "Pt 2.783 -3.217 2.279", "Pt 1.394 -4.019 -2.279", "Pt 4.178 -0.802 2.279", "Pt -4.178 0.802 -2.279", "Pt -1.394 4.019 2.279", "Pt -2.783 3.217 -2.279"]}, "run_times": ["r²SCAN relaxation of the perfect crystal, in the DFT code (1 atoms): 16 s on 8 vCPUs (AMD EPYC).", "r²SCAN relaxation of a fault, with single points of it and of the perfect crystal, in the DFT code, in which at least one calculation stopped for want of memory (16 atoms): 1,510 s on 16 vCPUs (Intel Xeon).", "a search of a guest's sites and forms on the learned potential PET-MAD (192 atoms): 83 s on 16 vCPUs (Intel Xeon).", "r²SCAN runs of the wide cell without a guest, in the DFT code (192 atoms): 180 s on 16 vCPUs (AMD EPYC).", "r²SCAN runs of the wide cell without a guest, in the DFT code (192 atoms): 38 s on one H100.", "r²SCAN relaxation and single point of a guest at one site, in the DFT code, 4 runs (192 atoms): 90 to 102 s each on one H100.", "r²SCAN relaxation and single point of a guest at one site, in the DFT code (192 atoms): 3,182 s on 32 vCPUs (AMD EPYC 9755).", "PBEsol search for the perfect crystal's volume, in the DFT code (1 atoms): 5 s on 8 vCPUs (AMD EPYC).", "PBEsol single points on r²SCAN's structures, in the DFT code, 3 runs (192 atoms): 822 to 1,353 s each on 16 vCPUs (AMD EPYC 9755).", "RPBE search for the perfect crystal's volume, in the DFT code (1 atoms): 5 s on 8 vCPUs (AMD EPYC).", "RPBE single points on r²SCAN's structures, in the DFT code, 3 runs (192 atoms): 894 to 1,330 s each on 16 vCPUs (AMD EPYC 9755)."]}